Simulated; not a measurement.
{"formula": "K2ScIO6", "space_group": "R-3m", "property": "spin–orbit splittings at the band edges", "method": {"name": "r²SCAN with spin–orbit coupling", "program": "dft", "known_error": "In our tests on 11 semiconductors with no atom heavier than tellurium, r²SCAN's split-off energies were typically 5% under the measured ones (in Carrier and Wei, arXiv:cond-mat/0403409), while its gaps are usually too narrow, and its spin splittings have had only one test against measurement (Sakano et al., arXiv:1205.3005)."}, "notes": ["The bands, and so the gap, were made self-consistent with spin–orbit coupling, with no atom moved.", "The crystal has an inversion, which with time reversal keeps every level twofold, so no band's spins are split.", "The remaining notes are on the crystal's structure and ground state.", "The gap in r²SCAN is typically 20 to 30% too narrow, by our tests."], "caution": "The crystal's structure or ground state is in some doubt; see the notes after the results.", "values": {"r²SCAN_gap_without_the_coupling_eV": 2.71, "r²SCAN_gap_with_the_coupling_eV": 2.71, "valence_top_at": "Γ", "conduction_bottom_at": "Γ", "valence_spin_splitting_meV": 0, "valence_spin_splitting_coefficient_α_eV_Å": 0, "conduction_spin_splitting_meV": 0, "conduction_spin_splitting_coefficient_α_eV_Å": 0}, "structure": {"cell": {"a": 5.845, "c": 28.657}, "sites": [["K", "6c", 0, 0, 0.1323], ["K", "6c", 0, 0, 0.2733], ["Sc", "6c", 0, 0, 0.4022], ["I", "3a", 0, 0, 0], ["I", "3b", 0, 0, 0.5], ["O", "18h", 0.1455, 0.8545, 0.4592], ["O", "18h", 0.1522, 0.8478, 0.0374]], "relaxed_in": "r²SCAN", "starting_structure": "a calculated one from the Alexandria database"}, "ground_state": {"method": "r²SCAN", "program": "dft", "energy_above_hull_meV_per_atom": 30, "magnetic_order": "none"}, "notes_on_the_results": {"notes": ["Without the coupling, neither edge is a threefold level that lies clear of the other bands, so no split-off energy is given.", "The remaining notes are on the crystal's structure and ground state.", "The crystal lies 30 meV per atom above another structure of this formula, one from our own calculations in space group Fm-3m."]}, "run_times": {"this_property": ["r²SCAN+SOC single point with band energies (20 atoms, 32 k-points, with a search for the band edges over many further k-points): 16 s on 16 vCPUs (Intel Xeon)."]}}